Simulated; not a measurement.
{"formula": "As2Se3", "space_group": "P2_1/c", "property": "a dopant's or impurity's charge states, levels and formation energy", "of": {"defect": "Be on As's site", "site": ["As", "4e", 0.3747, 0.1973, 0.7645]}, "series": ["Guests on As's site in As2Se3 (P2_1/c)", "Be on As's site in different crystals"], "results": {"r²SCAN+rVV10": {"method": {"name": "r²SCAN+rVV10 supercell at one k-point, searched from several starting structures in PBEsol, corrected for its size, and set against HSE06's band edges, with the energies of the states that are stable or nearly so from a larger supercell of 120 atoms at four k-points", "program": "VASP 6.6.1 for the supercells and the alignment of the band edges, and our DFT code for the host's permittivities, gap in HSE06 and competing phases, with our own scripts for the search, the relaxations and the size correction", "known_error": "As it's run here, 23 levels of single acceptors were 0.20 eV from measured ones on average, or 48% of their mean depth, and mostly too deep. It gave no value for 1 more, which may be the harder ones. The tests of the method as it's run here weren't blind: the calculation, and our rules for which values count, were refined after results on those cases had been seen, though nothing was fitted to them. With earlier builds and no larger supercell, a blind test missed our pass mark on 15 acceptors, whose depths were 0.20 eV from measured ones on average (75% of the mean depth), and mostly too large. Formation energies were checked only for 8 interstitial 3d metals in Si, and were 0.43 eV (16%) from measured ones on average, and mostly too low.", "formation_energies": "They are VASP's, all raised by 0.02 eV, which is our DFT code's difference from it on single points at a charge of −1, each with its own elements. That is because VASP's PAW files here are lighter."}, "values": {"host_band_gap_in_HSE06_eV": 2.0, "stable_charges": [1, 0, -1], "transition_levels": [{"charges": "+1/0", "above_valence_band_eV": 0.31, "below_conduction_band_eV": 1.68}, {"charges": "0/-1", "above_valence_band_eV": 0.41, "below_conduction_band_eV": 1.58}], "formation_energy_with_fermi_level_at_valence_band_top_eV": {"+3": 1.44, "+2": 1.57, "+1": 1.28, "0": 1.59, "-1": 2.01}, "formation_energy_with_fermi_level_in_mid_gap_eV": 1.01, "growth_for_these_energies": {"favours_the_defect": "most", "chemical_potentials_from_elements_at_0_K_eV": {"Be": -1.88, "As": -0.34}, "in_equilibrium_with": ["elemental Se", "solid BeSe from the Materials Project"]}, "unpaired_electrons": {"+1": 0, "0": 1, "-1": 0}, "capture_of_a_carrier": {"check_of_the_relaxation_energy": {"method": "r²SCAN+rVV10 in VASP, on its own structures, corrected for each cell's size", "in_the_first_supercell_at_one_k_point_eV": 0.3, "in_120_atoms_with_four_k_points_eV": 0.3}, "charge_before": 0, "captures": "electron", "zero_phonon_line_eV": 1.58, "relaxation_energy_eV": 0.3, "mean_phonon_energy_meV": 23, "huang_rhys_factor": null, "classical_barrier_to_nonradiative_capture_eV": 1.4, "emission_peak_if_radiative_eV": 1.29, "emission_width_at_300_K_eV": 0.3}}, "bader_charges": {"method": "Bader's partition of r²SCAN+rVV10's density in our DFT code, on VASP's structures and spins, in units of e. They are usually much smaller than formal charges.", "by_the_cell's_charge": {"+1": {"guest": 1.63, "atom_that_it_replaces": 0.55, "nearest_neighbours": [{"element": "Se", "count": 4, "mean_charge": -0.6, "in_the_perfect_crystal": -0.36}]}, "0": {"guest": 1.63, "atom_that_it_replaces": 0.55, "nearest_neighbours": [{"element": "Se", "count": 4, "mean_charge": -0.65, "in_the_perfect_crystal": -0.35}]}, "−1": {"guest": 1.64, "atom_that_it_replaces": 0.55, "nearest_neighbours": [{"element": "Se", "count": 3, "mean_charge": -0.86, "in_the_perfect_crystal": -0.36}]}}}, "second_code": {"method": "Our DFT code repeated the stable states in r²SCAN+rVV10 as single points on VASP's structures and spins, with its own PAW files and its own energies of the elements. It then searched each for a lower electronic state, with the spin free and the atoms held. The structures, the band edges, any change in a larger supercell and any hydrogen-like estimate are taken from the first calculation, so those aren't checked.", "levels_above_valence_band": {"(+1/0)": {"VASP_eV": 0.31, "dft_eV": 0.32, "difference_as_percent_of_the_gap": 0.2}, "(0/−1)": {"VASP_eV": 0.41, "dft_eV": 0.42, "difference_as_percent_of_the_gap": 0.2}}, "formation_energy_from_the_elements_in_mid_gap": {"VASP_eV": -0.55, "dft_eV": -0.53, "difference_as_percent": 4.0}, "search_by_charge": {"+1": "It found no state more than 0.05 eV lower.", "0": "It found no state more than 0.05 eV lower.", "−1": "It found no state more than 0.05 eV lower."}}, "g0w0": {"method": "Our DFT code ran G₀W₀ from r²SCAN, without spin–orbit coupling, on the host's own cell, with a k-mesh of 4×2×2, and on the defect's closed shells, with the supercell's 60 sites and one k-point. A closed shell's quasiparticle gives the level with the atoms held, and our own code corrects that for the cell's size, taking its charge as a point. VASP's energy of the relaxation that follows is added where an electron leaves, and subtracted where one arrives. A level that takes several electrons at once is the mean of its steps. These levels weren't converged in the cell's size or checked against measurements, and a d or f level can depend strongly on the functional from which G₀W₀ starts.", "host's_gap_eV": 2.13, "levels": {"(0/−1)": {"r²SCAN+rVV10's_level_as_percent_of_HSE06's_gap": 21, "no_value_in_G₀W₀": "Some of the charge went to a band."}}}}, "HSE06": {"method": {"name": "HSE06 supercell at one k-point, with the atoms relaxed from where r²SCAN+rVV10 left them after a search in PBEsol, and corrected for its size, with r²SCAN+rVV10's changes of energy in a larger supercell of 120 atoms at four k-points", "program": "Our DFT code, after the semilocal runs in VASP 6.6.1, with our own scripts for the search, the relaxations and the size correction", "known_error": "As it's run here, 22 levels of single acceptors were 0.12 eV from measured ones on average, or 29% of their mean depth. It gave no value for 2 more, which may be the harder ones. The tests of the method as it's run here weren't blind: the calculation, and our rules for which values count, were refined after results on those cases had been seen, though nothing was fitted to them."}, "values": {"host_band_gap_eV": 2.04, "stable_charges": [1, -1], "further_charges_may_be_stable": true, "transition_levels": [{"charges": "+1/-1", "above_valence_band_eV": 0.51, "below_conduction_band_eV": 1.53}]}}, "DD-RSH-CAM": {"method": {"name": "DD-RSH-CAM supercell at one k-point, with the atoms relaxed from where r²SCAN+rVV10 left them after a search in PBEsol, and corrected for its size, with r²SCAN+rVV10's changes of energy in a larger supercell of 120 atoms at four k-points", "program": "Our DFT code, after the semilocal runs in VASP 6.6.1, with our own scripts for the search, the relaxations and the size correction", "known_error": "As it's run here, 20 levels of single acceptors were 0.53 eV from measured ones on average, or 122% of their mean depth, and mostly too deep. We count that as a miss. It gave no value for 4 more, which may be the harder ones. The tests of the method as it's run here weren't blind: the calculation, and our rules for which values count, were refined after results on those cases had been seen, though nothing was fitted to them."}, "values": {"host_band_gap_eV": 2.16, "stable_charges": [1, -1], "further_charges_may_be_stable": true, "transition_levels": [{"charges": "+1/-1", "above_valence_band_eV": 0.57, "below_conduction_band_eV": 1.59}]}}}, "agreement": "The functionals r²SCAN+rVV10, HSE06 and DD-RSH-CAM agree that this defect can turn positive (a donor level) or negative (an acceptor level), but not on its charges: in r²SCAN+rVV10 it is stable at a charge of +1, 0 and −1; in HSE06 and DD-RSH-CAM at +1 and −1. A level counts here however deep it is, and needn't dope the crystal. Further charges may be stable in HSE06 and DD-RSH-CAM. The one level that can be compared is (+1/−1): HSE06 and DD-RSH-CAM put it 25% and 26% of the way up their gaps, and differ by 1% of the gap. These results aren't independent: the hybrids start from r²SCAN+rVV10's structures and spins, or from each other's, and try no other charge, and r²SCAN+rVV10 takes HSE06's band edges.", "formation_energy_from_the_elements_in_mid_gap": {"about": "The guest comes from its element at 0 K, and any atom that it replaces returns to its own, so no compound limits their chemical potentials. The Fermi level is in the middle of HSE06's gap, and each method has its own lowest charge there. The elements have r²SCAN's structures and magnetic orders in each method, but for weak moments and moves worth under 0.05 eV, and any change that r²SCAN found in a larger supercell is added in each. Unless it's noted otherwise, the r²SCAN and rev-vdW-DF2 values are VASP's, shifted by our DFT code's difference from it on single points in r²SCAN. The HSE06 value comes from the same code and supercells as its levels, with no dispersion forces. The rev-vdW-DF2 value comes from single points in VASP on r²SCAN's structures and spins, at each charge within 0.5 eV of the lowest in r²SCAN. HSE06's and rev-vdW-DF2's formation energies haven't been checked against measurements.", "r²SCAN+rVV10": {"program": "VASP, shifted towards our DFT code", "charge": -1, "energy_eV": -0.53}, "HSE06": {"program": "our DFT code", "charge": -1, "energy_eV": -0.57, "by_charge_with_fermi_level_at_valence_band_top_eV": {"+1": -0.57, "−1": 0.45}}, "rev-vdW-DF2": {"program": "VASP, shifted towards our DFT code", "charge": -1, "energy_eV": -0.32}, "agreement": {"on_the_sign": "they agree", "spread_eV": 0.25, "spread_as_percent_of_the_mean_size": 53}}, "explaining_quantities": {"about": "These are for the first supercell, and the charges that came out stable, except those whose energy is only an estimate. Each functional relaxes from the last one's structure, and stops once it's predicted to gain under 8 meV more (16 in r²SCAN, after its first step), so distances may be a few hundredths of an Å off its own minimum, or still the last one's. One k-point can split bonds that should be equal, by as much as 6% for a soft centre in a narrow gap, and so a splitting of that size doesn't show a real distortion. A guest's move off its site may be false too. Orbitals are Kohn–Sham ones at the supercell's one k-point, which misses the band edges, and count from that functional's own valence-band top with no correction for the cell's charge, so they aren't transition levels. The nearest atoms needn't all be bonded.", "host_band_edges_on_r²SCAN+rVV10's_structure_with_the_mean_potentials_aligned": {"r²SCAN+rVV10": {"valence_band_top_eV": 0.0, "conduction_band_bottom_eV": 1.48}, "HSE06": {"valence_band_top_eV": -0.25, "conduction_band_bottom_eV": 1.75}}, "host_static_permittivity_in_r²SCAN_principal_values": [7.4, 12.0, 14.9], "r²SCAN+rVV10": {"moments_and_shares": "within VASP's atomic spheres", "nearest_atoms_of_the_replaced_atom_Å": {"Se": [2.41, 2.42, 2.44]}, "by_charge": {"+1": {"nearest_atoms_Å": {"Se": [2.17, 2.28, 2.36, 2.4]}, "guest_off_its_site_Å": 1.42, "largest_move_of_a_host_atom_Å": 1.15, "the_cell's_moment_μB": 0, "highest_filled_orbital": {"eV": -0.01, "percent_on_the_guest": 0}, "lowest_empty_orbital": {"eV": 1.43, "percent_on_the_guest": 1}}, "0": {"nearest_atoms_Å": {"Se": [2.18, 2.22, 2.24, 2.36]}, "guest_off_its_site_Å": 0.62, "largest_move_of_a_host_atom_Å": 1.0, "the_cell's_moment_μB": 1, "moment_on_the_guest_μB": 0.0, "highest_filled_orbital": {"eV": -0.16, "percent_on_the_guest": 0}, "lowest_empty_orbital": {"eV": 0.17, "percent_on_the_guest": 1}}, "-1": {"nearest_atoms_Å": {"Se": [2.14, 2.15, 2.16]}, "guest_off_its_site_Å": 1.04, "largest_move_of_a_host_atom_Å": 0.29, "the_cell's_moment_μB": 0, "highest_filled_orbital": {"eV": -0.04, "percent_on_the_guest": 1}, "lowest_empty_orbital": {"eV": 1.61, "percent_on_the_guest": 0}}}}, "HSE06": {"moments_and_shares": "Hirshfeld's and Voronoi's, in our DFT code", "nearest_atoms_of_the_replaced_atom_Å": {"Se": [2.4, 2.41, 2.43]}, "by_charge": {"+1": {"nearest_atoms_Å": {"Se": [2.15, 2.29, 2.35, 2.38]}, "guest_off_its_site_Å": 1.42, "largest_move_of_a_host_atom_Å": 1.14, "the_cell's_moment_μB": 0, "highest_filled_orbital": {"eV": -0.02, "percent_on_the_guest": 2}, "lowest_empty_orbital": {"eV": 2.0, "percent_on_the_guest": 2}}, "-1": {"nearest_atoms_Å": {"Se": [2.13, 2.14, 2.16]}, "guest_off_its_site_Å": 1.02, "largest_move_of_a_host_atom_Å": 0.29, "the_cell's_moment_μB": 0, "highest_filled_orbital": {"eV": -0.04, "percent_on_the_guest": 2}, "lowest_empty_orbital": {"eV": 2.19, "percent_on_the_guest": 0}}}}, "DD-RSH-CAM": {"moments_and_shares": "Hirshfeld's and Voronoi's, in our DFT code", "nearest_atoms_of_the_replaced_atom_Å": {"Se": [2.4, 2.41, 2.43]}, "by_charge": {"+1": {"nearest_atoms_Å": {"Se": [2.15, 2.29, 2.35, 2.38]}, "guest_off_its_site_Å": 1.42, "largest_move_of_a_host_atom_Å": 1.14, "the_cell's_moment_μB": 0, "highest_filled_orbital": {"eV": -0.02, "percent_on_the_guest": 2}, "lowest_empty_orbital": {"eV": 2.14, "percent_on_the_guest": 2}}, "-1": {"nearest_atoms_Å": {"Se": [2.13, 2.14, 2.16]}, "guest_off_its_site_Å": 1.02, "largest_move_of_a_host_atom_Å": 0.29, "the_cell's_moment_μB": 0, "highest_filled_orbital": {"eV": -0.05, "percent_on_the_guest": 2}, "lowest_empty_orbital": {"eV": 2.32, "percent_on_the_guest": 0}}}}}, "structure": {"host": {"relaxed_in": "r²SCAN+rVV10", "relaxed_by": "our DFT code", "cell": {"a": 4.322, "b": 9.996, "c": 12.807, "beta": 109.2}, "sites": [["As", "4e", 0.108, 0.1757, 0.4892], ["As", "4e", 0.3747, 0.1973, 0.7645], ["Se", "4e", 0.1281, 0.6193, 0.5974], ["Se", "4e", 0.3178, 0.0911, 0.3468], ["Se", "4e", 0.4401, 0.702, 0.3782]], "starting_structure": "a measured one from the Crystallography Open Database"}, "defect_in_r²SCAN+rVV10": {"supercell_vectors_Å": [[0.0, 9.996, 0.0], [0.104, 0.0, 12.094], [12.967, 0.0, 0.006]], "the_16_nearest_atoms_from_the_guest_by_charge_Å": {"+1": [["Se", 1.87, -0.19, -1.08], ["Se", -1.8, 0.68, -1.23], ["Se", 0.87, 1.45, 1.64], ["Se", -1.19, -1.23, 1.68], ["Se", 2.36, -0.31, 2.19], ["As", -3.23, -0.39, 0.44], ["As", 0.91, -0.96, -3.1], ["As", -0.97, 0.67, 3.21], ["Se", -1.17, -3.41, -0.94], ["Se", 0.99, 3.6, -1.54], ["Se", 0.4, 1.24, -3.9], ["Se", -3.65, 1.69, 1.53], ["As", -3.32, -0.7, -2.98], ["Se", 3.04, -3.42, -0.85], ["As", -1.83, 4.52, 0.1], ["Se", 0.38, -0.39, 4.87]], "0": [["Se", -0.38, 1.95, 0.88], ["Se", 1.15, 0.22, -1.88], ["Se", 1.57, -1.17, 1.1], ["Se", -1.91, -1.13, 0.81], ["As", -1.87, 0.79, 2.34], ["As", 2.26, 0.75, 2.36], ["Se", -2.87, 0.5, -2.24], ["As", -0.12, -0.84, -3.65], ["As", -4.0, -0.57, -0.4], ["Se", -0.55, -0.46, 4.01], ["Se", 1.77, -3.36, -1.72], ["Se", 3.84, 1.61, 0.7], ["Se", -0.38, 3.68, -2.33], ["As", 4.43, -0.48, -0.35], ["Se", -0.22, -4.38, 1.01], ["Se", -2.54, -3.38, -1.77]], "-1": [["Se", 0.82, -1.43, 1.36], ["Se", -1.24, 1.56, 0.82], ["Se", 0.84, 0.38, -1.95], ["As", 1.51, 0.48, 2.57], ["Se", 3.07, 1.41, 0.88], ["As", -0.61, -0.89, -3.39], ["As", -2.65, 0.6, 2.51], ["As", 3.64, -0.68, -0.17], ["Se", -3.23, -1.46, 1.41], ["Se", 1.0, -3.58, -1.49], ["Se", -3.53, 0.29, -1.91], ["Se", -1.16, 3.51, -2.18], ["As", 0.38, 4.29, -0.49], ["Se", -1.29, -0.67, 4.13], ["Se", -1.31, 1.12, -4.54], ["Se", -1.0, -4.64, 1.22]]}}}, "notes": {"on all the methods": ["Charges from +3 to −1 were calculated, in a supercell of 60 atoms whose images lie 10.0 Å apart. There, at one mean-value k-point, away from Γ, VASP relaxed 104 defect structures with PBEsol, and then, with r²SCAN+rVV10, the best at each charge that the defect held. A relaxation stops, often at its first step in the second functional, once it is predicted to gain under 4 meV more in the first or 8 meV in the second (16 after its first step), and that gain is counted. One that runs out of steps may have up to 50 meV left. The size correction (after Kumagai and Oba) uses a static permittivity of 7.4 to 14.9 by axis. Of the structures in PBEsol, 60 began from random distortions on the reported site, at charges of +3, +2, +1, 0 and −1, and 27 of these came to no usable end. Where PBEsol left other forms near the best there, the lowest few were relaxed in r²SCAN+rVV10 too. Last, ten in PBEsol began from the best structure of a nearby charge. That stage, with its finds carried to nearby charges, lowered the first supercell's own state by 0.13 eV at +3 and 0.06 eV at −1. Each of two sites of As had its own search through the charges. The numbers here are for the site As2, on which the defect costs least in r²SCAN+rVV10, to within 0.05 eV, at a charge of 0.", "The levels on the other site are only for information, and are from r²SCAN+rVV10's energies in the first supercell, counted from HSE06's valence-band top. On As1 it costs 0.06 eV more in mid-gap, and has (+1/−1) at 0.34 eV.", "This Be has no valence electron left to give once the defect's charge is −1, so at +1 the further holes are on the host's atoms.", "Only the nearest neighbours are listed, so longer bonds may be left out.", "An element's sites are numbered in the order in which the structure lists them.", "Every value leaves out spin–orbit coupling, which in r²SCAN+rVV10 hardly changes the host's gap.", "The host was relaxed with its symmetry kept. On a coarser k-mesh that both codes took, VASP's gap with the supercell's PAW files differs from our DFT code's in HSE06 by −0.006 eV (−0.3%), and in DD-RSH-CAM by +0.011 eV (+0.5%).", "DD-RSH-CAM's share of exact exchange comes from the electronic permittivity in r²SCAN, and wasn't made self-consistent. Fitted to the screening in the random-phase approximation on r²SCAN's bands, its inverse range is 1.20 Å⁻¹.", "The search can still miss a lower structure. In 91 settled defects of a random sample, twelve further random starting structures at each charge that they held lowered the least energy at some Fermi level by over 0.1 eV in 11, in r²SCAN's first supercell. The median of those falls was 0.4 eV (17% of the gap), and the largest 1.9 eV. Counting unstable charges too, 27 of 424 states fell by over 0.1 eV. This record's values include no such further random structures.", "At a charge of +3 and −1, the stage with random starts replaced the search's earlier state, for a gain of under 0.5 eV. That earlier state didn't go on to any larger supercell or hybrid, where it could be the lower. ", "To scale any error here, 0.1 eV is 5% of this crystal's gap in HSE06. The tests and other runs of ours that the methods' notes cite mostly used earlier builds of the programs."], "on r²SCAN+rVV10": ["Aligned by the mean electrostatic potential, HSE06's valence-band top lies 0.25 eV below r²SCAN+rVV10's, and its conduction-band bottom 0.26 eV above r²SCAN+rVV10's, whose gap is 1.48 eV with the supercell's settings. Unless it is said below, a deep level stays put while those edges move, so its depth changes by that edge's shift.", "With r²SCAN+rVV10, VASP also relaxed the states that are stable or nearly so in a larger supercell, of 120 atoms whose images lie 15.7 Å apart, and corrected them likewise. That changed their energies by +0.01 eV at +3, −0.01 eV at +2, 0.00 eV at +1, −0.04 eV at 0, −0.02 eV at 0 with the hole trapped and −0.02 eV at −1. In that cell they and the perfect crystal were last relaxed with four k-points in place of one, which by itself changed their energies by up to 0.03 eV, except that a state with a trapped or a widely spread carrier kept one, and takes that change from a state without it. The results include those changes, while the structures and the relaxation that follows a capture are the first cell's. Any other charge takes the change of the nearest one that was repeated without a trapped carrier. Counting from the valence-band top, the first cell alone gave (+1/0) at 0.35 eV; (0/−1) at 0.40 eV.", "At a charge of −1, it has 3 Se at 2.15 Å, where As had 3 Se at 2.41 to 2.44 Å, and lies 1.0 Å off the site. At a charge of 0, with one unpaired electron and 66% of the atoms' spin on two Se, it has 4 Se at 2.18 to 2.36 Å, where As had 3 Se at 2.41 to 2.44 Å, and lies 0.6 Å off the site, and one Se atom has moved 1.0 Å towards the defect's site. At a charge of +1, it has 4 Se at 2.17 to 2.40 Å, where As had 3 Se at 2.41 to 2.44 Å (of which 1 Se is now 3.23 Å away), and lies 1.4 Å off the site, and 2 Se atoms have moved 1.0 to 1.2 Å off their sites, and two Se have formed a bond of 2.37 Å.", "At a charge of +3 it or the atoms near it can rearrange, but the best such structure that was found misses being stable by 0.16 eV where it comes nearest: it has 4 Se at 2.24 to 2.31 Å, where As had 3 Se at 2.41 to 2.44 Å (of which 1 Se is now 3.60 Å away), and lies 2.0 Å off the site, and one Se atom has moved 2.1 Å towards the defect's site, and two Se have formed a bond of 2.37 Å.", "At a charge of 0 the defect can capture an electron from the conduction-band bottom, which frees 1.58 eV. The atoms then move, by 11.0 amu^½ Å in mass-weighted distance, and give 0.30 eV to phonons, so the emission peaks at 1.29 eV. Of that relaxation, 0.04 eV is the correction for the cell's size, mostly for the ions' polarisation beyond it. The motion and its forces are only those within the cell. By the forces that set off that motion, the phonons' mean energy is 23 meV. That makes the band 0.19 eV wide at half its height in the cold, and 0.30 eV at 300 K. The two states' parabolas cross 1.4 eV up, which is the classical barrier to capture without light. Any error in HSE06's gap passes into these energies. Stiff modes rule the phonons' mean energy, and far softer ones the atoms' motion, so that Huang–Rhys factor can't be trusted. In our tests of an earlier version of this method in GaN, emission peaks were 0.15 to 0.9 eV too low, or 4 to 26% of its gap.", "At a charge of +2, where it isn't stable, the last carriers may be the band's own, which only so small a cell holds near the defect. The charge 0 is stable by only 0.05 eV, which is within this method's error, so it may not be stable at all.", "The chemical potentials rest on energies at 0 K in r²SCAN+rVV10, by our DFT code, of the elements, the host and any competing phases, each relaxed within its symmetry and searched for lower magnetic states in small cells. Those phases were picked from lists of known and predicted crystals by earlier calculations and learned potentials' estimates, so one may have been missed. Unmeasured cells that seem to be only the host with a little of the guest weren't counted."], "on HSE06": ["Our DFT code then relaxed the perfect cell and six of the defect's structures in HSE06, on the same lattice but without dispersion forces. The perfect cell's atoms moved by up to 0.03 Å, which gained 0.11 eV, and the defect's structures were given the same moves beforehand. The valence-band top and the gap of 2.04 eV are HSE06's by our DFT code for the crystal's own cell, whose atoms were relaxed likewise, but on a k-mesh and with its symmetry kept. That widened the gap by 0.04 eV.", "At each structure's end our DFT code searched for a lower electronic state, with the net spin free. The atoms were held in that search, so it can miss a state that is lower only once they have moved. For the states that count it found none more than 0.03 eV lower.", "With r²SCAN+rVV10, VASP also relaxed the states that are stable or nearly so in a larger supercell, of 120 atoms whose images lie 15.7 Å apart, and corrected them likewise. That changed their energies by +0.01 eV at +3, −0.01 eV at +2, 0.00 eV at +1, −0.04 eV at 0 and −0.02 eV at −1. In that cell they and the perfect crystal were last relaxed with four k-points in place of one, which by itself changed their energies by up to 0.03 eV, except that a state with a trapped or a widely spread carrier kept one, and takes that change from a state without it. HSE06 wasn't run in that cell, and its energies at those charges are given the same changes. Any other charge takes the change of the nearest one that was repeated without a trapped carrier. Where its own hole is spread and not trapped, that state takes the change of the one without it.", "As the Fermi level rises through the gap, the defect's charge goes from +1 to −1. (+1/−1) lies 0.51 eV above the valence-band top and 1.53 eV below the conduction-band bottom. It takes more than one electron at once, but there the charge 0 lies 0.05 eV higher, so near that a negative U isn't shown.", "Counting from the valence-band top, the study from r²SCAN+rVV10's energies, in HSE06's gap of 2.00 eV on r²SCAN's structure, has (+1/0) at 0.31 eV; (0/−1) at 0.41 eV.", "At a charge of −1, it has 3 Se at 2.13 to 2.16 Å, where As had 3 Se at 2.40 to 2.43 Å, and lies 1.0 Å off the site. At a charge of +1, it has 4 Se at 2.15 to 2.38 Å, where As had 3 Se at 2.40 to 2.43 Å (of which 1 Se is now 3.23 Å away), and lies 1.4 Å off the site, and 2 Se atoms have moved 1.0 to 1.1 Å off their sites, and two Se have formed a bond of 2.36 Å.", "At a charge of +3 it can rearrange, but the best such structure that was found misses being stable by 0.18 eV where it comes nearest: it has 4 Se at 2.23 to 2.31 Å, where As had 3 Se at 2.40 to 2.43 Å (of which 1 Se is now 3.56 Å away), and lies 2.0 Å off the site, and one Se atom has moved 2.1 Å towards the defect's site, and two Se have formed a bond of 2.34 Å.", "The defect's own relaxation in HSE06 gained 0.03 eV at +3, 0.04 eV at +2, 0.03 eV at +1, 0.01 eV at 0 and 0.01 eV at −1.", "The following capture's numbers are only for information, and aren't settled, since one of its two states isn't counted as stable. At a charge of 0 the defect can capture an electron from the conduction-band bottom, which frees 1.58 eV. The atoms then move, by 10.8 amu^½ Å in mass-weighted distance, and give 0.33 eV to phonons, so the emission peaks at 1.25 eV. Of that relaxation, 0.04 eV is the correction for the cell's size, mostly for the ions' polarisation beyond it. The motion and its forces are only those within the cell. By the forces that set off that motion, the phonons' mean energy is 26 meV, and so the Huang–Rhys factor is 13. That makes the band 0.22 eV wide at half its height in the cold, and 0.32 eV at 300 K. The two states' parabolas cross 1.2 eV up, which is the classical barrier to capture without light. Any error in HSE06's gap passes into these energies. This capture is at the level (0/−1), 0.46 eV above the valence-band top and 1.58 eV below the conduction-band bottom. That isn't among the levels above, since the state at a charge of 0 misses being stable by 0.05 eV where it comes nearest. In that state, with one unpaired electron and 73% of the atoms' spin on two Se, it has 4 Se at 2.16 to 2.33 Å, where As had 3 Se at 2.40 to 2.43 Å, and lies 0.7 Å off the site, and one Se atom has moved 0.9 Å towards the defect's site."], "on DD-RSH-CAM": ["Our DFT code then relaxed the perfect cell and six of the defect's structures in DD-RSH-CAM, on the same lattice but without dispersion forces. The perfect cell's atoms moved by up to 0.03 Å, which gained 0.12 eV, and the defect's structures were given the same moves beforehand. The valence-band top and the gap of 2.16 eV are DD-RSH-CAM's by our DFT code for the crystal's own cell, whose atoms were relaxed likewise, but on a k-mesh and with its symmetry kept. That widened the gap by 0.04 eV. DD-RSH-CAM's share of exact exchange falls from 100% at short range to 11% at long range, which is the inverse of the crystal's electronic permittivity, and is half way between at 0.4 Å.", "At each structure's end our DFT code searched for a lower electronic state, with the net spin free. The atoms were held in that search, so it can miss a state that is lower only once they have moved. For the states that count it found none more than 0.03 eV lower.", "With r²SCAN+rVV10, VASP also relaxed the states that are stable or nearly so in a larger supercell, of 120 atoms whose images lie 15.7 Å apart, and corrected them likewise. That changed their energies by +0.01 eV at +3, −0.01 eV at +2, 0.00 eV at +1, −0.04 eV at 0 and −0.02 eV at −1. In that cell they and the perfect crystal were last relaxed with four k-points in place of one, which by itself changed their energies by up to 0.03 eV, except that a state with a trapped or a widely spread carrier kept one, and takes that change from a state without it. DD-RSH-CAM wasn't run in that cell, and its energies at those charges are given the same changes. Any other charge takes the change of the nearest one that was repeated without a trapped carrier. Where its own hole is spread and not trapped, that state takes the change of the one without it.", "As the Fermi level rises through the gap, the defect's charge goes from +1 to −1. (+1/−1) lies 0.57 eV above the valence-band top and 1.59 eV below the conduction-band bottom. It takes more than one electron at once, but there the charge 0 lies 0.05 eV higher, so near that a negative U isn't shown.", "Counting from the valence-band top, the study from r²SCAN+rVV10's energies, in HSE06's gap of 2.0 eV, has (+1/0) at 0.31 eV; (0/−1) at 0.41 eV. That puts (+1/0) 1.68 eV and (0/−1) 1.58 eV below HSE06's conduction-band bottom.", "At a charge of −1, it has 3 Se at 2.13 to 2.16 Å, where As had 3 Se at 2.39 to 2.43 Å, and lies 1.0 Å off the site. At a charge of +1, it has 4 Se at 2.15 to 2.38 Å, where As had 3 Se at 2.39 to 2.43 Å (of which 1 Se is now 3.23 Å away), and lies 1.4 Å off the site, and 2 Se atoms have moved 1.0 to 1.1 Å off their sites, and two Se have formed a bond of 2.35 Å.", "At a charge of +3 it can rearrange, but the best such structure that was found misses being stable by 0.03 eV where it comes nearest: it has 4 Se at 2.23 to 2.31 Å, where As had 3 Se at 2.39 to 2.43 Å (of which 1 Se is now 3.56 Å away), and lies 2.0 Å off the site, and one Se atom has moved 2.1 Å towards the defect's site, and two Se have formed a bond of 2.34 Å.", "The defect's own relaxation in DD-RSH-CAM gained 0.03 eV at +3, 0.04 eV at +2, 0.03 eV at +1, 0.01 eV at 0 and 0.01 eV at −1.", "The following capture's numbers are only for information, and aren't settled, since one of its two states isn't counted as stable. At a charge of 0 the defect can capture an electron from the conduction-band bottom, which frees 1.63 eV. The atoms then move, by 10.8 amu^½ Å in mass-weighted distance, and give 0.33 eV to phonons, so the emission peaks at 1.30 eV. Of that relaxation, 0.04 eV is the correction for the cell's size, mostly for the ions' polarisation beyond it. The motion and its forces are only those within the cell. By the forces that set off that motion, the phonons' mean energy is 26 meV, and so the Huang–Rhys factor is 13. That makes the band 0.22 eV wide at half its height in the cold, and 0.32 eV at 300 K. The two states' parabolas cross 1.3 eV up, which is the classical barrier to capture without light. Any error in DD-RSH-CAM's gap passes into these energies. This capture is at the level (0/−1), 0.52 eV above the valence-band top and 1.63 eV below the conduction-band bottom. That isn't among the levels above, since the state at a charge of 0 misses being stable by 0.05 eV where it comes nearest. In that state, with one unpaired electron and 73% of the atoms' spin on two Se, it has 4 Se at 2.16 to 2.33 Å, where As had 3 Se at 2.39 to 2.43 Å, and lies 0.7 Å off the site, and one Se atom has moved 0.9 Å towards the defect's site."]}, "run_times": ["HSE06 single point, with a search for lower states, in our DFT code, 2 runs (60 atoms): 93 to 222 s each on 8 vCPUs (AMD EPYC).", "HSE06 relaxation, with a search for lower states, in our DFT code (60 atoms): 16 s on one H200.", "HSE06 band edges of the host in our DFT code (20 atoms): 18 s on 16 vCPUs (AMD EPYC).", "HSE06 relaxation of the host's own cell in our DFT code (20 atoms): 133 s on 8 vCPUs (Intel Xeon).", "HSE06 band edges of the host in our DFT code (20 atoms): 52 s on 8 vCPUs (AMD EPYC).", "HSE06 relaxation, with a search for lower states, in our DFT code, 6 runs (60 atoms): 452 to 1,992 s each on 8 vCPUs (AMD EPYC, Intel Xeon).", "DD-RSH-CAM single point, with a search for lower states, in our DFT code, 2 runs (60 atoms): 384 to 407 s each on 8 vCPUs (AMD EPYC, Intel Xeon).", "DD-RSH-CAM relaxation, with a search for lower states, in our DFT code, 7 runs (60 atoms): 313 to 2,396 s each on 8 vCPUs (AMD EPYC, Intel Xeon).", "DD-RSH-CAM band edges of the host in our DFT code (20 atoms): 24 s on 16 vCPUs (AMD EPYC).", "DD-RSH-CAM relaxation of the host's own cell in our DFT code (20 atoms): 84 s on 8 vCPUs (AMD EPYC).", "DD-RSH-CAM band edges of the host in our DFT code (20 atoms): 127 s on 8 vCPUs (Intel Xeon).", "HSE06 single point of a reference in our DFT code, 2 runs (2 atoms): 12 to 28 s each on 8 vCPUs (AMD EPYC).", "r²SCAN+rVV10 single point, with a search for lower states, in our DFT code, 4 runs (60 atoms): 60 to 142 s each on 8 vCPUs (AMD EPYC).", "r²SCAN+rVV10 single point of a reference in our DFT code, 2 runs (2 atoms): 4 to 7 s each on 8 vCPUs (AMD EPYC, Intel Xeon).", "G₀W₀ of the host in our DFT code (20 atoms): 68 s on 16 vCPUs (Intel Xeon).", "G₀W₀ of a doped supercell in our DFT code (60 atoms): 82 s on 16 vCPUs (AMD EPYC)."]}